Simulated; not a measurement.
{"formula": "La2MgRuO6", "space_group": "R-3", "property": "magnetic ordering temperature, exchange couplings and magnons", "method": {"name": "r²SCAN fit to collinear orders' energies, with a classical Monte Carlo", "program": "The DFT code and UppASD 6.0.2", "known_error": "On insulators in our tests, it came within a quarter of the measured ordering temperature for 8 of 17, and was mostly too high."}, "notes": ["The couplings are from the energies of collinear orders, with the relaxed crystal held. 14 runs were made, in cells of up to 40 atoms. The k-meshes have 36 to 90 points.", "The magnons are from linear spin-wave theory without anisotropy.", "The Curie–Weiss temperature is much rougher than an ordering temperature, and can have the wrong sign where couplings compete.", "A coupling's neighbours are the number of such pairs that an atom of its first site has, on average.", "With the same couplings, quantum spins S would have mean-field and Curie–Weiss temperatures (S + 1)/S times as large as these classical ones.", "The remaining notes are on the crystal's structure and ground state.", "r²SCAN can choose the wrong magnetic order, or give one to a crystal that really has none."], "caution": "The crystal's structure or ground state is in some doubt; see the notes after the results.", "structure": {"cell": {"a": 5.667, "c": 13.215}, "sites": [["La", "6c", 0, 0, 0.2521], ["Mg", "3a", 0, 0, 0], ["Ru", "3b", 0, 0, 0.5], ["O", "18f", 0.0034, 0.4265, 0.2484]], "relaxed_in": "r²SCAN", "starting_structure": "a calculated one, made by putting other elements into a structure from the Materials Project or the Crystallography Open Database and relaxing it with the learned potential PET-OMat"}, "values": {"curie_temperature_K": 39, "mean_field_temperature_K": 50, "curie_weiss_temperature_K": 50, "model_keeps_the_order": true, "magnon_bandwidth_meV": 18, "spin_wave_stiffness_meV_Å2": 62, "exchange_stiffness_pJ_per_m": 0.4, "mean_spins_with_what_they_induce_μB": {"Ru": 2.0}, "chief_couplings": [{"pair": "Ru–Ru", "distance_Å": 5.49, "neighbours": 6, "J_meV": 1.34}, {"pair": "Ru–Ru", "distance_Å": 5.67, "neighbours": 6, "J_meV": 0.89}, {"pair": "Ru–Ru", "distance_Å": 7.89, "neighbours": 6, "J_meV": -0.04}, {"pair": "Ru–Ru", "distance_Å": 9.4, "neighbours": 6, "J_meV": -0.05}]}, "ground_state": {"method": "r²SCAN", "program": "dft", "energy_above_hull_meV_per_atom": 7, "magnetic_order": "ferromagnetic"}, "notes_on_the_results": {"notes": ["They are fitted to E = −Σ J e·e over pairs of unit vectors, so a positive J favours parallel spins. There are 4 couplings, out to 9.4 Å, which take in those of longer bonds. The fit misses the energies by 0.06 meV per spin, where those energies span 8.8 meV per spin.", "All of one atom's couplings add up to: Ru +12.8 meV.", "In the model this order is stable against every small turn, so no spiral, canting or other order lies lower.", "The remaining notes are on the crystal's structure and ground state.", "The crystal lies 7 meV per atom above another structure of this formula, one from our own calculations in space group P2_1/c.", "Without a U, the gap in r²SCAN of a compound with moments on an open d shell can be several times too narrow.", "The ground state leaves out spin–orbit coupling, which is strong on Ru, and can change or remove the moments, and with them the order and any gap."]}, "run_times": {"this_property": ["r²SCAN single point, 14 runs (spin-polarised): from 8 s (20 atoms, 81 k-points) to 38 s (40 atoms, 45 k-points) on 16 vCPUs (AMD EPYC), summing to 4.4 min.", "UppASD, classical Heisenberg Monte Carlo temperature scan with the model's ground state and spin waves (1 spin and 12 couplings per cell, supercells of some thousands of spins): 25 s on 16 vCPUs (AMD EPYC).", "Together these used 77 vCPU-minutes."]}}